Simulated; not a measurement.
{"material": "Cmc2₁ WP₂(010) on Ccce AuSn₄(010)", "family": "joints between two conductors", "design": {"substrate": "AuSn4", "film": "WP2", "fit": 1}, "method": "One abrupt interface between two stoichiometric slabs in vacuum, at 0 K, with the film strained to the substrate. Indices are on the axes of each space group's standard setting. Each crystal was relaxed beforehand in r²SCAN+rVV10 in VASP. The learned potential PET-MAD ranked its faces and endings, and with D3 chose the arrangement, and but for magnetic metals and some other magnets set the film's thinning and inner displacements and each slab's far face, which DFT holds as they are. r²SCAN+rVV10 in our DFT code (PAW, 480 eV, dipole correction) relaxed up to 6 Å on each side of the interface, and the same atoms of each slab alone, for up to three pairs of endings. The values are those of the pair with the highest work of separation less the cost of its two cuts, which is the potential's less what the bare slabs gain in DFT.", "check_against_measurements": {"summary": "The works were compared with published values for 30 pairs. The 6 pairs of solid elements, whose values rest on estimated surface energies, were 0.27 J/m² off (root mean square), but the 24 of a metal on a carbide, nitride or boride, mostly measured as liquid drops and then raised by 28% (the median by which the solid metals' calculated surface energies exceed their liquids' measured surface tensions), were 1.3 J/m² too high on average, and their differences hardly beat predicting none (1.15 against 1.26 J/m²). The work functions of 41 faces, nearly all of elements, were 0.31 eV off, and 0.11 eV too low on average. Works between other compounds, and the distance, are unchecked. About a fifth of the library was added after this comparison: most of its magnets, ordered alloys and semimetals, every crystal of over 24 atoms, and those with Pr, Nd or a noble gas.", "properties": {"work of separation": {"bar": "missed, with an error in a change of 1.18 J/m², against a bar of 0.45 and 1.44 for predicting no change", "least_change_taken_as_resolved": "1.45 J/m²"}, "contact potential": {"bar": "missed, with an error in a change of 0.41 eV, against a bar of 0.30 and 0.82 for predicting no change", "least_change_taken_as_resolved": "0.45 eV"}}}, "warnings": ["Nothing tests how far the two crystals would react in time, or whether this interface could be grown. Other faces, endings or oxygen contents can give very different values."], "caution": "Some of these results are doubtful; see the notes after them.", "substrate": {"formula": "AuSn4", "space_group": "Ccce", "lattice_lengths_A": [6.533, 11.803, 6.516], "face": "(010)", "cells_in_the_ending": 1, "outer_planes_before_relaxing": "Au, Sn₄ at 1.5 Å (the cut goes through a plane of Au₂, and leaves it partly filled, with Au)", "on_the_relaxed_bare_face": "each element's outermost atom lies at a depth of 0.0 Å for Au and 0.4 Å for Sn", "bare_work_function_eV": 4.36}, "film": {"formula": "WP2", "space_group": "Cmc2_1", "lattice_lengths_A": [3.172, 11.144, 4.972], "face": "(010)", "cells_in_the_ending": 1, "outer_planes_before_relaxing": "P, WP at 1.3 Å", "on_the_relaxed_bare_face": "each element's outermost atom lies at a depth of 0.0 Å for P and 1.4 Å for W", "note": "The lattice lengths are the unstrained crystal's, and the bare levels the strained film's.", "bare_work_function_eV": 5.05}, "fit": "8 cells of WP₂(010) on 3 of AuSn₄(010), with [100] along [001], in 127.7 Å² and 204 atoms; the film is strained by +2.7% and −1.5% in the plane and −0.4% along its normal", "values": {"work_of_separation_J_per_m2": 1.16, "shortest_distance_across_A": 2.4, "contact_potential_eV": 0.69}, "standard_errors": {}, "definitions": {"work_of_separation_J_per_m2": "The energy to part the interface into two relaxed slabs, with the film still strained.", "shortest_distance_across_A": "The shortest distance between an atom of the substrate and one of the film.", "contact_potential_eV": "The film's work function less the substrate's, on the bare faces that join."}, "search": ["the learned potential PET-MAD, with D3's dispersion, relaxed 32 placings, and has a work of separation of 1.22 J/m² for this one", "AuSn₄ ends, before relaxing and in one cell of its face, in Au, Sn₄ at 1.5 Å (the cut goes through a plane of Au₂, and leaves it partly filled, with Au)", "WP₂ ends, before relaxing and in one cell of its face, in P, WP at 1.3 Å"], "other_endings": [], "bonding": "shortest distance across 2.40 Å (P–Au, the film's atom first); contacts within 1.17 times their covalent radii and 0.7 Å of both atoms' shortest: P–Au 1.6 per nm² at 2.40–2.41 Å, P–Sn 4.7 per nm² at 2.61–2.84 Å, W–Sn 5.5 per nm² at 2.89–3.08 Å", "structure": {"cell_A": [[6.516, 0.0, 0.0], [0.0, 19.598, 0.0], [0.0, 0.0, 40.32]], "symbols": "Au Sn Sn Sn Sn Sn Sn Sn Sn Au Au Sn Sn Sn Sn Sn Sn Sn Sn Au Au Sn Sn Sn Sn Sn Sn Sn Sn Au Au Sn Sn Sn Sn Sn Sn Sn Sn Au Au Sn Sn Sn Sn Sn Sn Sn Sn Au Au Sn Sn Sn Sn Sn Sn Sn Sn Au P W P P W P P W P P W P P W P P W P P W P P W P P W P P W P P W P P W P P W P P W P P W P P W P P W P P W P P W P P W P P W P P W P P W P P W P P W P P W P P W P P W P P W P P W P P W P P W P P W P P W P P W P P W P P W P P W P P W P P W P P W P P W P P W P P W P P W P P W P P W P P W P", "substrate_atoms": 60, "positions_from_the_learned_potential_A": [[6.51, 19.59, 6.62], [4.7, 4.67, 7.06], [1.81, 1.85, 7.06], [4.66, 1.82, 7.0], [1.85, 4.7, 7.0], [5.44, 5.46, 9.86], [1.08, 1.08, 9.86], [4.33, 2.19, 9.89], [2.18, 4.35, 9.89], [0.0, 3.27, 11.42], [3.26, 0.0, 11.42], [5.36, 1.05, 13.3], [1.06, 5.49, 12.94], [4.22, 4.19, 12.72], [2.02, 2.02, 12.98], [0.02, 1.68, 16.47], [1.94, 4.11, 15.57], [5.19, 4.41, 15.54], [2.24, 19.3, 15.57], [3.71, 2.12, 16.54], [6.51, 6.52, 6.62], [4.7, 11.2, 7.06], [1.81, 8.38, 7.06], [4.66, 8.36, 7.0], [1.85, 11.23, 7.0], [5.44, 11.99, 9.86], [1.08, 7.62, 9.86], [4.33, 8.73, 9.89], [2.18, 10.88, 9.89], [0.0, 9.8, 11.42], [3.26, 6.53, 11.42], [5.4, 7.65, 12.9], [1.15, 11.93, 13.13], [4.38, 10.96, 13.01], [2.18, 8.8, 13.09], [3.6, 6.9, 16.54], [5.4, 9.33, 15.51], [3.46, 11.73, 16.42], [0.38, 6.85, 16.56], [1.94, 9.08, 15.77], [6.51, 13.06, 6.62], [4.7, 17.74, 7.06], [1.81, 14.92, 7.06], [4.66, 14.89, 7.0], [1.85, 17.76, 7.0], [5.44, 18.52, 9.86], [1.08, 14.15, 9.86], [4.33, 15.26, 9.89], [2.18, 17.41, 9.89], [0.0, 16.33, 11.42], [3.26, 13.07, 11.42], [5.58, 14.08, 12.75], [1.07, 18.45, 12.96], [4.4, 17.54, 13.12], [2.28, 15.22, 13.11], [4.96, 14.22, 15.59], [0.5, 16.78, 16.5], [4.03, 17.18, 16.62], [0.45, 11.95, 16.38], [2.06, 14.54, 15.7], [5.24, 17.17, 33.7], [3.61, 18.41, 32.29], [5.24, 0.72, 32.34], [5.24, 17.83, 30.58], [0.35, 15.98, 30.42], [5.24, 19.44, 29.18], [0.35, 16.99, 28.09], [5.24, 18.42, 26.88], [0.35, 0.68, 26.64], [0.35, 17.83, 25.08], [5.24, 15.96, 24.84], [0.35, 19.43, 23.63], [5.24, 16.98, 22.55], [3.61, 18.42, 21.32], [5.23, 0.67, 21.15], [5.29, 17.87, 19.49], [0.37, 16.0, 19.38], [5.14, 19.48, 18.02], [5.24, 12.27, 33.7], [3.61, 13.51, 32.29], [5.24, 15.42, 32.34], [5.24, 12.93, 30.58], [0.35, 11.08, 30.42], [5.24, 14.54, 29.18], [0.35, 12.09, 28.09], [5.24, 13.52, 26.88], [0.35, 15.38, 26.64], [0.35, 12.93, 25.08], [5.24, 11.06, 24.84], [0.35, 14.53, 23.63], [5.24, 12.09, 22.53], [3.61, 13.53, 21.3], [5.24, 15.38, 21.13], [5.24, 12.94, 19.44], [0.36, 11.09, 19.34], [5.25, 14.68, 18.14], [5.24, 7.37, 33.7], [3.61, 8.61, 32.29], [5.24, 10.52, 32.34], [5.24, 8.03, 30.58], [0.35, 6.18, 30.42], [5.24, 9.64, 29.18], [0.35, 7.19, 28.09], [5.24, 8.62, 26.88], [0.35, 10.48, 26.64], [0.35, 8.03, 25.08], [5.24, 6.16, 24.84], [0.35, 9.63, 23.63], [5.23, 7.18, 22.54], [3.61, 8.63, 21.31], [5.24, 10.49, 21.11], [5.23, 8.04, 19.45], [0.35, 6.18, 19.38], [5.24, 9.75, 18.12], [5.24, 2.47, 33.7], [3.61, 3.71, 32.29], [5.24, 5.62, 32.34], [5.24, 3.13, 30.58], [0.35, 1.28, 30.42], [5.24, 4.75, 29.18], [0.35, 2.29, 28.09], [5.24, 3.72, 26.88], [0.35, 5.58, 26.64], [0.35, 3.13, 25.08], [5.24, 1.26, 24.84], [0.35, 4.73, 23.63], [5.23, 2.29, 22.55], [3.6, 3.72, 21.31], [5.23, 5.57, 21.13], [5.23, 3.11, 19.46], [0.31, 1.25, 19.39], [5.23, 4.82, 18.15], [1.98, 17.17, 33.7], [0.35, 18.41, 32.29], [1.98, 0.72, 32.34], [1.98, 17.83, 30.58], [3.61, 15.98, 30.42], [1.98, 19.44, 29.18], [3.61, 16.99, 28.09], [1.98, 18.42, 26.88], [3.61, 0.68, 26.64], [3.61, 17.83, 25.08], [1.98, 15.96, 24.84], [3.61, 19.43, 23.63], [1.98, 16.98, 22.55], [0.36, 18.43, 21.33], [1.98, 0.69, 21.12], [1.99, 17.85, 19.46], [3.64, 16.01, 19.37], [1.97, 19.57, 18.14], [1.98, 12.27, 33.7], [0.35, 13.51, 32.29], [1.98, 15.42, 32.34], [1.98, 12.93, 30.58], [3.61, 11.08, 30.42], [1.98, 14.54, 29.18], [3.61, 12.09, 28.09], [1.98, 13.52, 26.88], [3.61, 15.38, 26.64], [3.61, 12.93, 25.08], [1.98, 11.06, 24.84], [3.61, 14.53, 23.63], [1.98, 12.09, 22.54], [0.36, 13.53, 21.3], [1.99, 15.39, 21.13], [1.99, 12.95, 19.43], [3.6, 11.09, 19.35], [2.01, 14.69, 18.1], [1.98, 7.37, 33.7], [0.35, 8.61, 32.29], [1.98, 10.52, 32.34], [1.98, 8.03, 30.58], [3.61, 6.18, 30.42], [1.98, 9.64, 29.18], [3.61, 7.19, 28.09], [1.98, 8.62, 26.88], [3.61, 10.48, 26.64], [3.61, 8.03, 25.08], [1.98, 6.16, 24.84], [3.61, 9.63, 23.63], [1.98, 7.18, 22.54], [0.35, 8.63, 21.31], [1.98, 10.49, 21.11], [1.98, 8.03, 19.47], [3.6, 6.18, 19.37], [1.97, 9.72, 18.11], [1.98, 2.47, 33.7], [0.35, 3.71, 32.29], [1.98, 5.62, 32.34], [1.98, 3.13, 30.58], [3.61, 1.28, 30.42], [1.98, 4.75, 29.18], [3.61, 2.29, 28.09], [1.98, 3.72, 26.88], [3.61, 5.58, 26.64], [3.61, 3.13, 25.08], [1.98, 1.26, 24.84], [3.61, 4.73, 23.63], [1.97, 2.28, 22.55], [0.34, 3.71, 21.31], [1.97, 5.57, 21.13], [1.96, 3.08, 19.45], [3.62, 1.25, 19.39], [1.96, 4.82, 18.13]], "relaxed_positions_A": [[6.51, 19.59, 6.62], [4.7, 4.67, 7.06], [1.81, 1.85, 7.06], [4.66, 1.82, 7.0], [1.85, 4.7, 7.0], [5.44, 5.46, 9.86], [1.08, 1.08, 9.86], [4.33, 2.19, 9.89], [2.18, 4.35, 9.89], [0.0, 3.27, 11.42], [3.26, 0.0, 11.42], [5.28, 0.98, 13.32], [1.1, 5.46, 12.98], [4.24, 4.18, 12.7], [2.02, 2.03, 12.94], [0.14, 1.74, 16.49], [1.99, 4.01, 15.59], [5.18, 4.48, 15.51], [2.27, 19.28, 15.55], [3.97, 1.91, 15.76], [6.51, 6.52, 6.62], [4.7, 11.2, 7.06], [1.81, 8.38, 7.06], [4.66, 8.36, 7.0], [1.85, 11.23, 7.0], [5.44, 11.99, 9.86], [1.08, 7.62, 9.86], [4.33, 8.73, 9.89], [2.18, 10.88, 9.89], [0.0, 9.8, 11.42], [3.26, 6.53, 11.42], [5.4, 7.65, 12.9], [1.11, 11.94, 13.14], [4.31, 10.94, 13.0], [2.17, 8.8, 13.04], [3.6, 6.93, 16.49], [5.46, 9.35, 15.48], [3.46, 11.73, 16.37], [0.4, 6.84, 16.53], [1.92, 9.08, 15.75], [6.51, 13.06, 6.62], [4.7, 17.74, 7.06], [1.81, 14.92, 7.06], [4.66, 14.89, 7.0], [1.85, 17.76, 7.0], [5.44, 18.52, 9.86], [1.08, 14.15, 9.86], [4.33, 15.26, 9.89], [2.18, 17.41, 9.89], [0.0, 16.33, 11.42], [3.26, 13.07, 11.42], [5.55, 14.06, 12.72], [1.04, 18.46, 12.98], [4.39, 17.51, 13.07], [2.24, 15.24, 13.07], [4.98, 14.18, 15.57], [0.38, 16.79, 16.46], [3.8, 16.95, 16.57], [0.46, 11.94, 16.35], [2.02, 14.52, 15.69], [5.24, 17.15, 33.69], [3.61, 18.39, 32.28], [5.24, 0.7, 32.33], [5.24, 17.81, 30.57], [0.35, 15.96, 30.41], [5.24, 19.42, 29.17], [0.35, 16.97, 28.08], [5.24, 18.4, 26.87], [0.35, 0.66, 26.63], [0.35, 17.81, 25.07], [5.24, 15.94, 24.83], [0.35, 19.41, 23.62], [5.24, 16.96, 22.55], [3.61, 18.42, 21.32], [5.23, 0.67, 21.12], [5.27, 17.87, 19.47], [0.36, 16.0, 19.34], [5.16, 19.45, 18.0], [5.24, 12.25, 33.69], [3.61, 13.49, 32.28], [5.24, 15.4, 32.33], [5.24, 12.91, 30.57], [0.35, 11.06, 30.41], [5.24, 14.52, 29.17], [0.35, 12.07, 28.08], [5.24, 13.5, 26.87], [0.35, 15.36, 26.63], [0.35, 12.91, 25.07], [5.24, 11.04, 24.83], [0.35, 14.51, 23.62], [5.24, 12.07, 22.53], [3.61, 13.52, 21.29], [5.25, 15.38, 21.11], [5.24, 12.93, 19.44], [0.36, 11.09, 19.31], [5.25, 14.64, 18.13], [5.24, 7.35, 33.69], [3.61, 8.59, 32.28], [5.24, 10.5, 32.33], [5.24, 8.01, 30.57], [0.35, 6.16, 30.41], [5.24, 9.62, 29.17], [0.35, 7.17, 28.08], [5.24, 8.6, 26.87], [0.35, 10.46, 26.63], [0.35, 8.01, 25.07], [5.24, 6.14, 24.83], [0.35, 9.61, 23.62], [5.24, 7.17, 22.54], [3.61, 8.62, 21.3], [5.24, 10.49, 21.08], [5.24, 8.03, 19.44], [0.35, 6.17, 19.34], [5.25, 9.71, 18.1], [5.24, 2.45, 33.69], [3.61, 3.69, 32.28], [5.24, 5.6, 32.33], [5.24, 3.11, 30.57], [0.35, 1.26, 30.41], [5.24, 4.72, 29.17], [0.35, 2.27, 28.08], [5.24, 3.7, 26.87], [0.35, 5.56, 26.63], [0.35, 3.11, 25.07], [5.24, 1.24, 24.83], [0.35, 4.71, 23.62], [5.23, 2.27, 22.55], [3.6, 3.71, 21.31], [5.23, 5.57, 21.1], [5.23, 3.09, 19.45], [0.32, 1.24, 19.35], [5.23, 4.79, 18.14], [1.98, 17.15, 33.69], [0.36, 18.39, 32.28], [1.98, 0.7, 32.33], [1.98, 17.81, 30.57], [3.61, 15.96, 30.41], [1.98, 19.42, 29.17], [3.61, 16.97, 28.08], [1.98, 18.4, 26.87], [3.61, 0.66, 26.63], [3.61, 17.81, 25.07], [1.98, 15.94, 24.83], [3.61, 19.41, 23.62], [1.99, 16.96, 22.55], [0.36, 18.42, 21.32], [1.98, 0.68, 21.11], [1.98, 17.84, 19.46], [3.63, 16.0, 19.36], [1.98, 19.52, 18.13], [1.98, 12.25, 33.69], [0.36, 13.49, 32.28], [1.98, 15.4, 32.33], [1.98, 12.91, 30.57], [3.61, 11.06, 30.41], [1.98, 14.52, 29.17], [3.61, 12.07, 28.08], [1.98, 13.5, 26.87], [3.61, 15.36, 26.63], [3.61, 12.91, 25.07], [1.98, 11.04, 24.83], [3.61, 14.51, 23.62], [1.98, 12.07, 22.53], [0.36, 13.52, 21.29], [1.99, 15.38, 21.1], [1.99, 12.94, 19.41], [3.61, 11.08, 19.31], [2.0, 14.67, 18.09], [1.98, 7.35, 33.69], [0.36, 8.59, 32.28], [1.98, 10.5, 32.33], [1.98, 8.01, 30.57], [3.61, 6.16, 30.41], [1.98, 9.62, 29.17], [3.61, 7.17, 28.08], [1.98, 8.6, 26.87], [3.61, 10.46, 26.63], [3.61, 8.01, 25.07], [1.98, 6.14, 24.83], [3.61, 9.61, 23.62], [1.98, 7.17, 22.53], [0.35, 8.62, 21.3], [1.98, 10.49, 21.08], [1.98, 8.03, 19.44], [3.6, 6.18, 19.33], [1.98, 9.7, 18.08], [1.98, 2.45, 33.69], [0.36, 3.69, 32.28], [1.98, 5.6, 32.33], [1.98, 3.11, 30.57], [3.61, 1.26, 30.41], [1.98, 4.72, 29.17], [3.61, 2.27, 28.08], [1.98, 3.7, 26.87], [3.61, 5.56, 26.63], [3.61, 3.11, 25.07], [1.98, 1.24, 24.83], [3.61, 4.71, 23.62], [1.98, 2.27, 22.55], [0.35, 3.7, 21.3], [1.98, 5.57, 21.11], [1.97, 3.07, 19.46], [3.62, 1.23, 19.35], [1.98, 4.77, 18.13]], "largest_force_eV_per_A": 0.063}, "notes_on_the_results": {"warnings": ["The joined cell has rearranged, moving an atom of Sn in AuSn₄ by 2.8 Å, and another search could end elsewhere."]}, "run_times": ["structure search with the learned potential PET-MAD and D3 (204 atoms): 367 s on 16 vCPUs (Intel Xeon).", "r²SCAN+rVV10 relaxation of a slab in our DFT code, 3 runs (60 to 204 atoms): 221 to 1,117 s each on 16 vCPUs (Intel Xeon).", "r²SCAN+rVV10 single point of a slab in our DFT code (204 atoms): 303 s on 60 vCPUs (Intel Xeon).", "r²SCAN+rVV10 single point of a slab in our DFT code, 2 runs (60 to 144 atoms): 170 to 422 s each on 16 vCPUs (Intel Xeon)."]}